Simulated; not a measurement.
{"formula": "Ca2LaSi4", "space_group": "Immm", "property": "orbital make-up of the electronic states", "method": {"name": "r²SCAN, with Löwdin's projections of the states", "program": "our DFT code", "known_error": "In our tests on 61 crystals, our DFT code and VASP agreed within 0.05 eV on a centre and 1 point on a share nine times in ten, but another choice of orbitals often changes a share by 10 to 60% of itself, and typically moves a centre by 0.1 eV, or by 0.3 for an early metal's d and 0.7 for a metal's p."}, "notes": ["Our DFT code projects the states on free atoms' orbitals, made orthogonal by Löwdin's method, and our own script averages over energy, so counts and shares are approximate.", "A shell's centre is the mean energy of the middle 80% of its filled states, over all its element's atoms, and its marks are the means around their 10% and 90% points. Its count includes its share of the bonds, so a formally empty shell has one too.", "Energies are from the Fermi level, and states are counted down to −12 eV, or −17 for La 5d and Si 3p. A shell may have gaps between its marks, so its centre is a mean and needn't be a level. Weight in a distant band can pull a mark far out, and the centre too.", "Densities of states are of both spins, and are converged to about 5%, except beside narrow peaks and in dips. Those at the Fermi level are averaged over about 0.1 eV, so beside a steep edge they take in its tail.", "The rest of the states lies in shells that aren't named, such as most elements' outer s, or in no orbital, as between the atoms. Most metals' empty p shells aren't projected on, so their neighbours' counts and shares take in part of that weight.", "The empty d shell of Ca is projected on for the shares, and not for the counts.", "The d shells of Ca and La are wide enough to take in part of the neighbours' states, so their weight in the filled states and at the Fermi level can be too high.", "The f shell of La is empty in the free atom, so its count is mixed in from other states, and its weight in the filled states and at the Fermi level depends much on the projection."], "structure": {"cell": {"a": 3.916, "b": 4.528, "c": 17.909}, "sites": [["Ca", "4i", 0, 0, 0.1835], ["La", "2b", 0, 0.5, 0.5], ["Si", "4i", 0, 0, 0.3565], ["Si", "4j", 0.5, 0, 0.4331]], "relaxed_in": "r²SCAN", "starting_structure": "a calculated one from the Alexandria database"}, "values": {"filled_shells": {"La 5d": {"electrons_per_atom": 2.4, "centre_eV": -2.44, "lower_mark_eV": -8.2, "upper_mark_eV": -0.3}, "La 4f": {"electrons_per_atom": 0.2, "centre_eV": -1.46, "lower_mark_eV": -5.5, "upper_mark_eV": -0.1}, "Si 3p": {"electrons_per_atom": 3.2, "centre_eV": -3.34, "lower_mark_eV": -7.4, "upper_mark_eV": -1.1}}, "states_at_the_fermi_level_per_eV_per_atom": 0.41, "mean_states_per_eV_per_atom_in_ranges_from_the_fermi_level": {"−1.5 to 0 eV": 0.34, "−0.3 to 0 eV": 0.47, "0 to 0.3 eV": 0.43, "0 to 1.5 eV": 0.48}, "shares_at_the_fermi_level_percent": {"Si 3p": 32, "Ca 3d": 28, "La 5d": 20, "La 4f": 5, "the rest": 14}, "states_at_the_fermi_level_per_eV_per_atom_of_its_element": {"Ca 3d": 0.4, "La 5d": 0.57, "La 4f": 0.14, "Si 3p": 0.23}}, "ground_state": {"method": "r²SCAN", "program": "our DFT code", "energy_above_hull_meV_per_atom": 3, "magnetic_order": "none"}, "notes_on_the_results": {"notes": ["Within 1.5 eV of the Fermi level the density of states, per eV and atom and averaged over about 0.1 eV, is highest (0.72) at the upper end of that range. Within 1.5 eV of the Fermi level it is lowest (0.22) at −0.95 eV."]}, "run_times": {"this_property": ["Our DFT code, r²SCAN single point with density of states, 2 runs (7 atoms, 9×9×9 k-mesh, 17×17×17 k-mesh for the density of states): 23 to 26 s each on 16 vCPUs (AMD EPYC).", "Of these, the runs added for the analysis of the shells (methods run: r²SCAN) used 6.1 vCPU-minutes.", "Of these, the runs added for the analysis of the Fermi level (methods run: r²SCAN) used 6.9 vCPU-minutes.", "A calculation may also rest on runs that weren't added for it."]}}